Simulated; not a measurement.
{"formula": "SbSe2", "space_group": "C2/m", "property": "point defect", "of": {"defect": "F on Se's site", "site": ["Se", "4i", 0.3463, 0, 0.3961]}, "method": {"name": "DD-RSH-CAM supercell at one k-point, with the atoms held where r²SCAN+rVV10 left them after a search in PBEsol, and corrected for its size", "program": "VASP 6.6.1, with our DFT code for the band gap and the permittivities, and pydefect 0.10.1 for the correction", "known_error": "Seventeen donors' levels were 0.19 eV from measured ones on average, but the six deeper than 0.1 eV were 0.4 off and the worst 1.7."}, "notes": ["Charges from +1 to −1 were calculated, in a supercell of 48 atoms whose images lie 11.3 Å apart. There, at one mean-value k-point, away from Γ, VASP relaxed 13 defect structures with PBEsol, and then, with r²SCAN+rVV10, the best at each charge that the defect held. A relaxation stops, often at its first step in the second functional, once it is predicted to gain under 4 meV more in the first or 8 meV in the second, and that gain is counted. One that runs out of steps may have up to 50 meV left. The size correction (after Kumagai and Oba) uses a static permittivity of 9 to over 200 by axis. Of two sites it is on the one that is lowest at a charge of +1, by 0.46 eV in PBEsol. Its other charges were started only there, and on another site its levels may differ.", "Only the nearest neighbours are listed, so longer bonds may be left out.", "The remaining notes are on the crystal's structure and ground state.", "Without spin–orbit coupling, a narrow gap in r²SCAN+rVV10 of a compound of Sb, Te, Hg or Tl can be too wide as well as too narrow."], "caution": "Some of these results are doubtful; see the notes after them.", "values": {"host_band_gap_eV": 1.23, "stable_charges": [1, -1], "further_charges_may_be_stable": true, "transition_levels": [{"charges": "+1/-1", "above_valence_band_eV": 1.2, "below_conduction_band_eV": 0.02}]}, "structure": {"cell": {"a": 11.287, "b": 4.031, "c": 7.951, "beta": 109.73}, "sites": [["Sb", "4i", 0.1056, 0, 0.3264], ["Se", "4i", 0.3463, 0, 0.3961], ["Se", "4i", 0.389, 0, 0.927]], "relaxed_in": "r²SCAN+rVV10", "starting_structure": "a calculated one from the Alexandria database"}, "ground_state": {"method": "r²SCAN+rVV10", "program": "our DFT code", "energy_above_hull_meV_per_atom": 10, "magnetic_order": "none"}, "notes_on_the_results": {"notes": ["VASP then ran DD-RSH-CAM on three of the defect's structures and on the perfect cell, with the atoms held. Those are the states that were stable in r²SCAN or might become so, and the hybrid hasn't tested any other charge. The valence-band top is the perfect cell's highest level, moved by r²SCAN's step from its k-point to the true top, and the gap of 1.2 eV is DD-RSH-CAM's by our DFT code. These values leave out spin–orbit coupling, which narrows the ground state's gap by 0.07 eV. DD-RSH-CAM's share of exact exchange falls from 100% at short range to 8% at long range, which is the inverse of the crystal's electronic permittivity, and is half way between at 0.4 Å.", "As the Fermi level rises through the gap, the defect's charge goes from +1 to −1. (+1/−1) lies 1.20 eV above the valence-band top and 0.02 eV below the conduction-band bottom. It takes more than one electron at once, but there the charge 0 lies 0.02 eV higher by a hydrogen-like estimate, so near that a negative U isn't shown.", "Counting from the valence-band top, the study from r²SCAN+rVV10's energies, in HSE06's gap of 1.2 eV, has (+1/−1) at 1.06 eV. That puts (+1/−1) 0.15 eV below HSE06's conduction-band bottom.", "At a charge of +1, it has 3 Sb at 2.01 to 3.01 Å, where Se had 3 Sb at 2.58 to 2.90 Å, and lies 0.7 Å off the site. At a charge of −1, it has 2 Sb at 2.07 to 2.98 Å, where Se had 3 Sb at 2.58 to 2.90 Å (of which 1 Sb is now 3.15 Å away), and lies 1.3 Å off the site.", "At a charge of +1, DD-RSH-CAM leaves a force of 1.0 eV/Å, net of any in the perfect cell, on an atom, so that state might gain up to some tenths of an eV by relaxing.", "The level (+1/−1) lies so near the conduction-band bottom that the charge −1 may not be stable.", "The remaining notes are on the crystal's structure and ground state.", "The crystal lies 10 meV per atom above another structure of this formula, one built by analogy with a form of BiSe₂, in space group C2/m too but with its atoms arranged differently."]}, "run_times": {"this_property": ["Our DFT code, r²SCAN DFPT permittivity and Born charges with their ground state (6 atoms, 144 k-points, 450-point k-mesh for the density and further k-points of its own for the field's response): 72 s on 16 vCPUs (AMD EPYC).", "Our DFT code, RPA@r²SCAN dielectric matrix at one q-point with its ground state (6 atoms, 3 k-points, 710 empty bands, 150 eV screening cutoff): 10 s on 16 vCPUs (AMD EPYC).", "Our DFT code, DD-RSH-CAM single point (6 atoms, 108 k-points): 69 s on 16 vCPUs (AMD EPYC).", "Our DFT code, DD-RSH-CAM's screened stand-in single point with band energies (6 atoms, 108 k-points, bands at 7 k-points): 2.3 min on 16 vCPUs (AMD EPYC).", "Our DFT code, r²SCAN single point, 2 runs (6 atoms): 6 s (60 k-points) and 11 s (240 k-points) on 4 vCPUs (AMD EPYC).", "Our DFT code, r²SCAN single point with band energies, 5 runs (6 atoms, 60 k-points): from 6 s (bands at 11 k-points) to 11 s (bands at 114 k-points) on 4 vCPUs (AMD EPYC), summing to 42 s.", "Our DFT code, HSE06 single point with band energies (6 atoms, 108 k-points, bands at 7 k-points): 2.0 min on 16 vCPUs (AMD EPYC).", "Our DFT code, r²SCAN single point with band energies (6 atoms, 144 k-points, bands at 4 k-points): 7 s on 4 vCPUs (AMD EPYC).", "Our DFT code, r²SCAN DFPT Γ-point phonons, permittivity and Born charges with their ground state (6 atoms, 144 k-points, 450-point k-mesh for the density and further k-points of its own for the field's response): 95 s on 16 vCPUs (AMD EPYC).", "Our DFT code, r²SCAN DFPT Γ-point phonons with their ground state (6 atoms, 576 k-points): 47 s on 16 vCPUs (AMD EPYC).", "pydefect, finite-size charge corrections, 14 runs: 3 to 4 s each on 4 vCPUs, summing to 46 s.", "Its runs, timed or not, include those on the perfect crystal, and the semilocal search for the defect's structures."]}}